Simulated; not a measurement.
{"formula": "Y6Ag5Bi", "space_group": "Immm", "property": "orbital make-up of the electronic states", "method": {"name": "r²SCAN, with Löwdin's projections of the states", "program": "our DFT code", "known_error": "In our tests on 61 crystals, our DFT code and VASP agreed within 0.05 eV on a centre and 1 point on a share nine times in ten, but another choice of orbitals often changes a share by 10 to 60% of itself, and typically moves a centre by 0.1 eV, or by 0.3 for an early metal's d and 0.7 for a metal's p."}, "notes": ["Our DFT code projects the states on free atoms' orbitals, made orthogonal by Löwdin's method, and our own script averages over energy, so counts and shares are approximate.", "A shell's centre is the mean energy of the middle 80% of its filled states, over all its element's atoms, and its marks are the means around their 10% and 90% points. Its count includes its share of the bonds, so a formally empty shell has one too.", "Energies are from the Fermi level, and states are counted down to −12 eV, or −17 for Y 4d, Bi 6s and Bi 6p. A shell may have gaps between its marks, so its centre is a mean and needn't be a level. Weight in a distant band can pull a mark far out, and the centre too.", "Densities of states are of both spins, and are converged to about 5%, except beside narrow peaks and in dips. Those at the Fermi level are averaged over about 0.1 eV, so beside a steep edge they take in its tail.", "The rest of the states lies in shells that aren't named, such as most elements' outer s, or in no orbital, as between the atoms. Most metals' empty p shells aren't projected on, so their neighbours' counts and shares take in part of that weight.", "The d shell of Y is wide enough to take in part of the neighbours' states, so its weight in the filled states and at the Fermi level can be too high.", "These states are calculated without spin–orbit coupling, which would split Bi 6p."], "structure": {"cell": {"a": 5.166, "b": 7.317, "c": 15.716}, "sites": [["Y", "4g", 0, 0.2399, 0], ["Y", "8l", 0, 0.2545, 0.3292], ["Ag", "2b", 0, 0.5, 0.5], ["Ag", "4i", 0, 0, 0.1661], ["Ag", "4j", 0.5, 0, 0.3256], ["Bi", "2c", 0.5, 0.5, 0]], "relaxed_in": "r²SCAN", "starting_structure": "a calculated one from the Alexandria database"}, "values": {"filled_shells": {"Y 4d": {"electrons_per_atom": 2.1, "centre_eV": -2.03, "lower_mark_eV": -5.3, "upper_mark_eV": -0.3}, "Ag 4d": {"electrons_per_atom": 9.7, "centre_eV": -5.2, "lower_mark_eV": -5.5, "upper_mark_eV": -4.7}, "Bi 6s": {"electrons_per_atom": 1.6, "centre_eV": -11.72, "lower_mark_eV": -11.8, "upper_mark_eV": -9.6}, "Bi 6p": {"electrons_per_atom": 3.8, "centre_eV": -3.22, "lower_mark_eV": -5.2, "upper_mark_eV": -1.4}}, "states_at_the_fermi_level_per_eV_per_atom": 0.7, "mean_states_per_eV_per_atom_in_ranges_from_the_fermi_level": {"−1.5 to 0 eV": 0.55, "−0.3 to 0 eV": 0.59, "0 to 0.3 eV": 0.82, "0 to 1.5 eV": 0.92}, "shares_at_the_fermi_level_percent": {"Y 4d": 73, "Ag 4d": 4, "Bi 6p": 3, "the rest": 20}, "states_at_the_fermi_level_per_eV_per_atom_of_its_element": {"Y 4d": 1.02, "Ag 4d": 0.066, "Bi 6s": 0.014, "Bi 6p": 0.23}}, "ground_state": {"method": "r²SCAN", "program": "our DFT code", "energy_above_hull_meV_per_atom": 58, "magnetic_order": "none"}, "notes_on_the_results": {"notes": ["Within 1.5 eV of the Fermi level the density of states, per eV and atom and averaged over about 0.1 eV, is highest (1.44) at +0.40 eV. It stays above half of that from +0.03 to +0.58 eV. Within 1.5 eV of the Fermi level it is lowest (0.25) at the lower end of that range."]}, "run_times": {"this_property": ["Our DFT code, r²SCAN single point with density of states (12 atoms, 7×7×7 k-mesh, 14×14×14 k-mesh for the density of states): 67 s on 16 vCPUs (AMD EPYC)."]}}